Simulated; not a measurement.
{"formula": "K3ZnIn3Br8", "space_group": "R-3m", "property": "orbital make-up of the electronic states", "method": {"name": "r²SCAN+rVV10, with Löwdin's projections of the states", "program": "our DFT code", "known_error": "In our tests on 61 crystals, our DFT code and VASP agreed within 0.05 eV on a centre and 1 point on a share nine times in ten, but another choice of orbitals often changes a share by 10 to 60% of itself, and typically moves a centre by 0.1 eV, or by 0.3 for an early metal's d and 0.7 for a metal's p."}, "notes": ["Our DFT code projects the states on free atoms' orbitals, made orthogonal by Löwdin's method, and our own script averages over energy, so counts and shares are approximate.", "A shell's centre is the mean energy of the middle 80% of its filled states, over all its element's atoms, and its marks are the means around their 10% and 90% points. Its count includes its share of the bonds, so a formally empty shell has one too.", "In our tests against measurement (in arXiv:1505.05245 and arXiv:2007.11150), r²SCAN put the d states of Zn and Cd 1.6 to 3.2 eV too high.", "Energies are from the valence-band top, and states are counted down to −17 eV. A shell may have gaps between its marks, so its centre is a mean and needn't be a level. Weight in a distant band can pull a mark far out, and the centre too.", "The shares of the highest filled and the lowest empty state are means over any states that are degenerate with them. Those within 0.3 eV can differ, since a flatter band nearby can outweigh that state.", "These states are calculated without spin–orbit coupling, which would split Br 4p and In 5p.", "The remaining notes are on the crystal's structure and ground state.", "The gap of a halide in r²SCAN+rVV10 is typically 25 to 35% too narrow, by our tests."], "caution": "Some of these results are doubtful; see the notes after them.", "values": {"filled_shells": {"K 3p": {"electrons_per_atom": 6.0, "centre_eV": -12.99, "lower_mark_eV": -13.1, "upper_mark_eV": -12.9}, "Zn 3d": {"electrons_per_atom": 10.0, "centre_eV": -6.36, "lower_mark_eV": -6.5, "upper_mark_eV": -6.2}, "In 5s": {"electrons_per_atom": 1.9, "centre_eV": -2.33, "lower_mark_eV": -4.2, "upper_mark_eV": -0.2}, "In 5p": {"electrons_per_atom": 0.8, "centre_eV": null, "lower_mark_eV": null, "upper_mark_eV": -1.9}, "Br 4p": {"electrons_per_atom": 5.6, "centre_eV": -2.26, "lower_mark_eV": -3.7, "upper_mark_eV": -1.2}}, "shares_within_0.3_eV_of_the_valence_band_top_percent": {"Br 4p": 54, "In 5s": 44, "the rest": 2}, "shares_within_0.3_eV_of_the_conduction_band_bottom_percent": {"In 5p": 42, "Br 4p": 14, "In 5s": 1, "the rest": 43}, "shares_of_the_highest_filled_state_percent": {"Br 4p": 60, "In 5s": 39, "the rest": 1}, "shares_of_the_lowest_empty_state_percent": {"Br 4p": 23, "In 5s": 2, "the rest": 75}}, "structure": {"cell": {"a": 9.089, "c": 22.7}, "sites": [["K", "9d", 0.5, 0, 0.5], ["Zn", "3b", 0, 0, 0.5], ["In", "9e", 0.5, 0, 0], ["Br", "6c", 0, 0, 0.2477], ["Br", "18h", 0.1378, 0.8622, 0.568]], "relaxed_in": "r²SCAN+rVV10", "starting_structure": "a calculated one from the Alexandria database"}, "ground_state": {"method": "r²SCAN+rVV10", "program": "our DFT code", "energy_above_hull_meV_per_atom": 90, "magnetic_order": "none"}, "notes_on_the_results": {"notes": ["Part of In 5p lies far down, among the s bands, which pull its lower mark down to −14.5 eV, and can pull its centre too, which comes out at −4.30 eV, so neither is given as a value.", "The highest energy at which K 3p holds most of the states is −12.84 eV, and the next band begins 6.35 eV above that.", "The rest of the states lies in shells that aren't named, such as most elements' outer s, or in no orbital, as between the atoms. At the conduction-band bottom it is so large that the named shells are a poor description. Most metals' empty p shells aren't projected on, so their neighbours' counts and shares take in part of that weight."]}, "run_times": {"this_property": ["Our DFT code, r²SCAN+rVV10 single point with density of states (15 atoms, 4×4×4 k-mesh, 8×8×8 k-mesh for the density of states): 31 s on 16 vCPUs (Intel Xeon)."]}}